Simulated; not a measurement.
{"formula": "TaPt12Sn3", "space_group": "P4/mmm", "property": "relaxed structure and formation energy", "method": {"name": "r²SCAN", "program": "our DFT code", "known_error": "On alloys and other crystals with few anions or none in our tests, it missed measured formation enthalpies by 0.05 eV per atom and volumes by 1.5% on average. Its competing phases and elements may have used any of our builds. Put on one zero, their energies agreed within 0.13 meV per atom in nine of ten, but about one magnetic run in fifty ended in another state."}, "notes": ["A learned potential took the relaxation's first steps, and DFT finished it. No distortion of lower symmetry was looked for, except any that an order of spins or orbitals brings, so the crystal may be unstable against one.", "The values with spin–orbit coupling rest on a further run, with no atom moved. All the others leave it out. In our tests on six compounds, our DFT code and VASP differed by 0.01 eV per atom on average in the coupling's effect on the formation energy.", "The hull is built from a list of measured and predicted phases of these elements, in the same method. Most of those were relaxed by a learned potential and then loosely by DFT, which in a few left the potential's cell as it was.", "In our tests the cohesive energies of 22 transition metals missed by 0.4 eV per atom on average, and a compound carries its elements' errors in proportion.", "The states at the Fermi level are averaged over about 0.1 eV.", "A label such as Pt1 counts that element's sites, in the structure's order.", "The formation energy is relative to bcc Ta, fcc Pt and grey Sn.", "Our list of phases has no other structure of this formula, so none was compared.", "r²SCAN puts grey tin, the reference for Sn, about 0.1 eV per atom too far below white tin, the metal (against the real difference in Mehl et al., arXiv:2010.07168). So a metal's formation energy can be about 0.1 eV too high for each Sn atom, as our fit to measured intermetallics also finds, with a wide scatter. That changes its energy above the hull only where elemental Sn is a competing phase."], "structure": {"cell": {"a": 4.008, "c": 16.116}, "sites": [["Ta", "1a", 0, 0, 0], ["Pt", "1c", 0.5, 0.5, 0], ["Pt", "1d", 0.5, 0.5, 0.5], ["Pt", "2h", 0.5, 0.5, 0.2453], ["Pt", "4i", 0, 0.5, 0.1177], ["Pt", "4i", 0, 0.5, 0.3739], ["Sn", "1b", 0, 0, 0.5], ["Sn", "2g", 0, 0, 0.2523]], "relaxed_in": "r²SCAN", "before_relaxation": {"source": "a calculated one from the Alexandria database", "space_group": "P4/mmm", "cell": {"a": 4.039, "c": 16.256}, "sites": [["Ta", "1a", 0, 0, 0], ["Pt", "1c", 0.5, 0.5, 0], ["Pt", "1d", 0.5, 0.5, 0.5], ["Pt", "2h", 0.5, 0.5, 0.2451], ["Pt", "4i", 0, 0.5, 0.1175], ["Pt", "4i", 0, 0.5, 0.3739], ["Sn", "1b", 0, 0, 0.5], ["Sn", "2g", 0, 0, 0.2521]]}}, "values": {"formation_energy_eV_per_atom": -0.48, "energy_above_hull_meV_per_atom": 9, "cohesive_energy_eV_per_atom": 5.85, "band_gap_eV": 0.0, "states_at_fermi_level_per_eV_per_atom": 0.2, "unenhanced_sommerfeld_coefficient_mJ_per_K2_per_mol_of_atoms": 0.47, "density_g_per_cm3": 18.46, "volume_Å3_per_atom": 16.18, "magnetic_order": "none", "formation_energy_with_spin_orbit_eV_per_atom": -0.445, "band_gap_with_spin_orbit_eV": 0.0, "states_at_fermi_level_with_spin_orbit_per_eV_per_atom": 0.22, "dimensions_of_bonding": 3, "is_polar": false, "nearest_neighbours_Å": {"Pt–Pt": 2.76, "Ta–Pt": 2.76, "Pt–Sn": 2.8}, "neighbours": {"Ta": "12 Pt (8 at 2.76 and 4 at 2.83 Å) [cuboctahedron]", "Pt1": "8 Pt at 2.76 Å and 4 Ta at 2.83 Å [cuboctahedron]", "Pt2, Pt3 and Pt5": "4 Sn at 2.80 to 2.85 Å and 8 Pt at 2.83 to 2.88 Å [cuboctahedron]", "Pt4": "2 Ta at 2.76 Å, 8 Pt (2 at 2.76, 4 at 2.83 and 2 at 2.87 Å) and 2 Sn at 2.95 Å [cuboctahedron]", "Sn1 and Sn2": "12 Pt at 2.80 to 2.95 Å [cuboctahedron]"}, "shortest_distances_of_other_pairs_Å": {"Sn–Sn": 3.99}, "lowest_mixture_of_other_formulas": [{"formula": "TaPt8", "space_group": "I4/mmm", "share_of_atoms": 0.562, "formation_energy_eV_per_atom": -0.445, "structure_is_by_analogy": true}, {"formula": "PtSn", "space_group": "P6_3/mmc", "share_of_atoms": 0.312, "formation_energy_eV_per_atom": -0.607, "structure_is_from": "the Materials Project"}, {"formula": "Pt3Sn", "space_group": "Pm-3m", "share_of_atoms": 0.125, "formation_energy_eV_per_atom": -0.393, "structure_is_from": "the Materials Project"}], "energy_above_that_mixture_meV_per_atom": 9}, "notes_on_the_results": {"notes": ["The relaxed crystal is itself among the listed phases, one from Alexandria.", "No lower state came from starting with parallel spins."]}, "run_times": {"relaxation_and_ground_state": ["The learned potential PET-MAD, first guess at the structure, which DFT may not use (16 atoms): 12 s on 4 vCPUs (Intel Xeon).", "Our DFT code, r²SCAN single point, 4 runs (16 atoms): from 18 s (144 k-points, light settings) to 41 s (32 k-points, spin-polarised) on 4 vCPUs (Intel Xeon), summing to 2.2 min.", "Our DFT code, r²SCAN single point (16 atoms, 864 k-points): 42 s on 16 vCPUs (Intel Xeon).", "Our DFT code, r²SCAN relaxation (16 atoms, 243 k-points, 5 steps): 22 s on 16 vCPUs (Intel Xeon).", "Our DFT code, r²SCAN single point with band energies (16 atoms, 196 k-points, bands at 103 k-points): 32 s on 16 vCPUs (Intel Xeon).", "Our DFT code, r²SCAN single point with density of states (16 atoms, 98 k-points, 784-point k-mesh for the density of states): 30 s on 16 vCPUs (Intel Xeon).", "Our DFT code, r²SCAN+SOC single point with density of states (16 atoms, 98 k-points, 784-point k-mesh for the density of states): 55 s on 16 vCPUs (Intel Xeon).", "Together these used 58 vCPU-minutes."]}}